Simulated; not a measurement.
{"material": "amorphous La₂O₃", "defect": "electrons trapped by the film itself, singly and as a closed-shell pair", "method": "These results are calculated by density functional theory, in the hybrid HSE06 unless a key names another functional. The film is modelled by 6 periodic cells, with no surface, which were chosen from 9 for a low energy and a wide gap. First the learned potential PET-MAD-S 1.6 quenched them from the melt at about 400 K/ps, with springs to keep hot anions from pairing. r²SCAN then aged each by keeping whichever of over 100 local disturbances lowered it, and r²SCAN+rVV10 relaxed it to zero stress. Plain r²SCAN then relaxed its atoms once more. Each site is one cell, with the deepest trap that was found in it at each charge. A pair can lie elsewhere than a single carrier, or switch several bonds, so U needn't be one trap's. Our plane-wave PAW DFT code relaxed each charge at fixed volume and spin, first in r²SCAN (500 eV) from distorted starts and from the neighbouring charges' structures, and then in HSE06 (450 eV) from the best of those, at Γ. Spin–orbit coupling and zero-point motion are left out. Charged cells have Kumagai and Oba's correction, and vertical levels that of Gake et al., both in our own code, with the film's dielectric constants from perturbation theory in r²SCAN, at Γ in one to three of its cells.", "known_error": "In our tests, mostly on vacancies, H and main-group guests in oxides and nitrides, a site's thermodynamic level in HSE06 moved by 0.05 eV in VASP at the same structures (root mean square), by 0.2 in a cell four times as large, and by 0.2 with 60% more starts, which moved a mean of six sites by 0.1. Most hardly moved, and a few by 1 eV or more. Those starts moved HSE06's vertical levels by 0.4 eV, and formation energies in both HSE06 and r²SCAN by 0.2, apart from two sites in Si₃N₄. Where we compared them, HSE06's gaps of such cells lay from about 1.5 eV under measured ones (SiO₂ and AlN) to about 1 over (Nb₂O₅), so whether a level near an edge is in a real film's gap isn't settled.", "check_against_measurements": "In HSE06, eleven vertical levels in amorphous oxides were 0.9 eV from measured absorption, photoemission and detrapping energies (root mean square), which misses our bar of 0.6, though an absorption also has the attraction that these leave out. The error in a change was 1.2 eV, against 2.1 for predicting none. HSE06's thermodynamic levels in two silicate glasses failed against redox potentials in melts: under 80% of pairs were in order, and changes were worse than predicting none. A melt compensates each charge and these cells don't, and the errors follow the defect's charge, by about 1 eV for each unit.", "definitions": "A level is the Fermi level at which two relaxed charges are equal in energy, whatever barrier lies between them. A vertical level keeps the atoms of its first charge, and has no attraction between electron and hole. Each method's edges are its own highest filled and lowest empty levels of the same cell with nothing added. They can be tail states, and they and the film's own traps can lie on the miscoordinated atoms that a fast quench leaves. U is the level at which a charge gains an electron less that at which it loses one. A carrier counts as spread if under about half of it lies in a sphere of 15 atoms' volume. So small a cell can't hold a shallow, hydrogen-like state. A state with no unpaired electron is spin-restricted. Each method has its own state of each charge, which is the lowest that it found, except that one with a spread carrier has to be 0.7 eV lower to count. Charges that weren't tried can be lower, as the film itself can trap further carriers. A bond is any contact within 0.45 Å of the covalent radii's sum that no third atom bridges at over 80°. An atom's spin or share is that in its Voronoi cell.", "charges_tried": ["0", "−1", "−2"], "site": "3 of 6", "the_host_cells_atoms_by_number_of_bonds_in_r2scan": {"La": {"5": 4, "6": 26, "7": 11, "8": 1}, "O": {"3": 3, "4": 49, "5": 10, "6": 1}}, "structure_before_relaxing_made_from_the_r2scan_host": {"lattice_angstrom": [[12.016, 0.162, -0.108], [0.164, 12.496, -0.089], [-0.107, -0.09, 12.37]], "positions_angstrom": {"La1": [8.09, 1.04, 2.44], "La2": [10.42, 8.41, 5.29], "La3": [-0.1, 2.39, 2.33], "La4": [3.98, 11.62, 10.92], "La5": [6.99, 3.82, 8.95], "La6": [6.84, 1.63, 11.67], "La7": [10.46, 0.33, 5.22], "La8": [6.87, 6.96, 11.58], "La9": [8.24, 8.17, 2.29], "La10": [6.95, 2.65, 5.37], "La11": [9.88, 7.03, 9.17], "La12": [1.73, 8.96, 7.64], "La13": [0.61, 5.46, 6.5], "La14": [4.09, 5.59, 7.23], "La15": [5.44, 10.59, 2.0], "La16": [4.31, 4.54, 11.42], "La17": [10.5, 10.83, 1.85], "La18": [5.06, 8.24, 4.88], "La19": [2.74, 5.06, 3.24], "La20": [1.53, 2.1, 5.25], "La21": [10.28, 0.56, 11.14], "La22": [1.36, 2.12, 11.33], "La23": [0.82, 9.83, 11.17], "La24": [10.09, 4.97, 3.71], "La25": [1.81, 8.53, 3.94], "La26": [10.39, 3.1, 8.25], "La27": [7.29, 0.26, 8.06], "La28": [10.23, 10.38, 8.37], "La29": [7.69, 10.49, 11.68], "La30": [0.91, -0.04, 8.38], "La31": [6.61, 9.13, 8.41], "La32": [4.17, 1.62, 1.96], "La33": [3.94, 2.12, 8.11], "La34": [3.46, 7.8, 0.71], "La35": [1.84, 11.6, 1.88], "La36": [6.62, 4.45, 1.97], "La37": [7.77, 6.21, 6.21], "La38": [7.89, 10.69, 4.97], "La39": [4.38, 11.75, 5.57], "La40": [9.56, 4.2, 12.11], "La41": [11.58, 7.22, 1.03], "La42": [1.01, 6.06, 10.17], "O43": [9.82, 9.05, 0.65], "O44": [1.26, 7.61, 11.94], "O45": [11.86, 8.51, 9.18], "O46": [8.92, 2.59, 10.29], "O47": [5.72, 7.41, 7.06], "O48": [6.34, 10.86, 6.94], "O49": [0.58, 9.56, 2.28], "O50": [10.22, 6.06, 5.81], "O51": [6.15, 2.35, 3.12], "O52": [3.91, 8.79, 2.81], "O53": [0.32, 0.38, 3.64], "O54": [2.62, 3.73, 6.58], "O55": [11.26, 2.4, 12.38], "O56": [11.62, 11.53, 9.78], "O57": [3.37, 6.47, 4.98], "O58": [8.02, 0.51, 4.67], "O59": [4.53, 4.22, 9.1], "O60": [2.13, 6.62, 8.14], "O61": [2.72, 0.95, 9.76], "O62": [5.93, 1.59, 9.54], "O63": [8.09, 8.43, 10.17], "O64": [5.25, 2.86, 0.33], "O65": [6.81, 4.64, 11.18], "O66": [5.87, 10.48, 10.16], "O67": [5.72, 10.38, 4.26], "O68": [11.59, 5.16, 8.44], "O69": [8.32, 2.35, 7.31], "O70": [7.88, 10.73, 2.4], "O71": [11.08, 4.86, 1.6], "O72": [0.34, 4.13, 4.52], "O73": [11.8, 1.82, 9.55], "O74": [8.12, 6.11, 1.14], "O75": [1.67, 6.81, 2.33], "O76": [3.26, 9.58, 5.79], "O77": [7.74, 4.77, 4.2], "O78": [6.17, 4.46, 6.73], "O79": [0.59, 7.74, 5.82], "O80": [8.89, 12.37, 12.69], "O81": [10.71, 6.13, 11.22], "O82": [5.46, 1.21, 6.56], "O83": [3.86, 12.18, 3.16], "O84": [8.54, 5.4, 8.36], "O85": [1.99, 4.29, 11.29], "O86": [2.57, 0.61, 6.73], "O87": [9.27, 11.73, 6.82], "O88": [14.35, 10.63, 9.37], "O89": [2.57, 0.74, 0.43], "O90": [5.75, -0.14, 0.42], "O91": [3.02, 10.16, 12.54], "O92": [4.43, 5.47, 1.65], "O93": [7.6, 8.12, 4.58], "O94": [12.02, 11.83, 0.25], "O95": [8.65, 11.66, 9.81], "O96": [4.6, 6.82, 11.29], "O97": [10.21, 10.54, 4.2], "O98": [9.96, 2.22, 3.42], "O99": [6.44, 8.77, 0.72], "O100": [10.35, 7.37, 3.17], "O101": [0.09, 10.6, 7.09], "O102": [2.34, 2.74, 2.95], "O103": [8.15, 2.97, 0.99], "O104": [11.69, 1.76, 6.62], "O105": [8.92, 8.48, 7.31]}}, "gap_in_hse06_ev": 4.67, "gap_in_r2scan_ev": 3.67, "levels": [{"charges": "0/−1", "above_valence_edge_in_hse06_ev": 4.14, "below_conduction_edge_in_hse06_ev": 0.53, "above_valence_edge_in_r2scan_ev": 3.35}, {"charges": "−1/−2", "above_valence_edge_in_hse06_ev": 4.49, "below_conduction_edge_in_hse06_ev": 0.17, "above_valence_edge_in_r2scan_ev": 3.7}, {"charges": "0/−2", "above_valence_edge_in_hse06_ev": 4.32, "below_conduction_edge_in_hse06_ev": 0.35, "above_valence_edge_in_r2scan_ev": 3.52}], "vertical_levels": [{"from_charge": "−1", "to_charge": "0", "above_valence_edge_in_hse06_ev": 3.14, "below_conduction_edge_in_hse06_ev": 1.53}, {"from_charge": "−1", "to_charge": "−2", "above_valence_edge_in_hse06_ev": 4.92, "below_conduction_edge_in_hse06_ev": -0.26, "notes_on_hse06": ["Here it lies within the conduction band."]}, {"from_charge": "−2", "to_charge": "−1", "above_valence_edge_in_hse06_ev": 3.92, "below_conduction_edge_in_hse06_ev": 0.74}], "u_by_charge_in_hse06_ev": {"−1": 0.35}, "states_in_hse06": [{"charge": "0", "unpaired_electrons": 0, "lowest_of_the_charges_tried_at_fermi_levels": "below 4.14 eV", "unpaired_electrons_tried_in_either_method": [0], "starts": {"HSE06": 1, "r²SCAN": 4}, "largest_force_ev_per_angstrom": 0.008, "relaxed_positions_of_atoms_that_moved_over_0.15_angstrom": {"La1": [8.24, 1.17, 2.43], "La3": [0.11, 2.41, 2.29], "La4": [4.07, 11.45, 10.76], "La31": [6.74, 9.1, 8.31], "La32": [4.11, 1.7, 2.09], "O49": [0.57, 9.65, 2.42], "O66": [5.88, 10.35, 10.05], "O89": [2.04, 1.24, 0.95], "O90": [5.72, -0.3, 0.2], "O98": [10.09, 2.26, 3.31], "O102": [2.56, 2.86, 3.29]}}, {"charge": "−1", "unpaired_electrons": 1, "carriers": "bound", "lowest_of_the_charges_tried_at_fermi_levels": "above 4.14 eV and below 4.49 eV", "correction_included_in_hse06_ev": 0.06, "atoms_with_most_spin": [{"atom": "La19", "spin": 0.16, "bonds": "O at 2.27, O at 2.30, O at 2.32, O at 2.34, O at 3.16 Å"}, {"atom": "La18", "spin": 0.15, "bonds": "O at 2.32, O at 2.40, O at 2.44, O at 2.46, O at 2.53, O at 2.65 Å"}, {"atom": "La36", "spin": 0.13, "bonds": "O at 2.35, O at 2.36, O at 2.44, O at 2.46, O at 2.54, O at 2.88 Å"}], "other_minima": [{"uncorrected_energy_over_this_in_hse06_ev": 0.31, "unpaired_electrons": 1}, {"uncorrected_energy_over_this_in_hse06_ev": 0.59, "unpaired_electrons": 1}], "unpaired_electrons_tried_in_either_method": [1], "starts": {"HSE06": 7, "r²SCAN": 12}, "largest_force_ev_per_angstrom": 0.025, "relaxed_positions_of_atoms_that_moved_over_0.15_angstrom": {"La1": [8.25, 1.17, 2.42], "La3": [0.14, 2.41, 2.29], "La4": [4.08, 11.46, 10.75], "La19": [2.97, 5.2, 3.32], "La31": [6.74, 9.08, 8.29], "La32": [4.1, 1.72, 2.1], "O53": [0.48, 0.45, 3.71], "O57": [3.16, 6.62, 5.11], "O64": [5.11, 2.75, 0.29], "O66": [5.9, 10.36, 10.02], "O77": [7.89, 4.6, 4.24], "O89": [2.03, 1.23, 0.97], "O90": [5.74, -0.32, 0.17], "O92": [4.41, 5.47, 1.5], "O98": [10.14, 2.17, 3.29], "O102": [2.54, 2.92, 3.27]}}, {"charge": "−2", "unpaired_electrons": 0, "carriers": "bound", "lowest_of_the_charges_tried_at_fermi_levels": "above 4.49 eV", "correction_included_in_hse06_ev": 0.26, "trapped_pairs": [{"what": "a pair of electrons", "mainly_on": [{"atom": "La19", "share": 0.15, "bonds": "O at 2.30, O at 2.31, O at 2.32, O at 2.35 Å"}, {"atom": "La18", "share": 0.12, "bonds": "O at 2.32, O at 2.40, O at 2.45, O at 2.48, O at 2.60, O at 2.70 Å"}, {"atom": "La36", "share": 0.11, "bonds": "O at 2.35, O at 2.40, O at 2.46, O at 2.46, O at 2.55, O at 2.99 Å"}]}], "unpaired_electrons_tried_in_either_method": [0], "starts": {"HSE06": 1, "r²SCAN": 31}, "largest_force_ev_per_angstrom": 0.036, "relaxed_positions_of_atoms_that_moved_over_0.15_angstrom": {"La1": [8.27, 1.18, 2.43], "La3": [0.15, 2.41, 2.29], "La4": [4.09, 11.45, 10.75], "La19": [2.98, 5.19, 3.33], "La20": [1.54, 2.19, 5.38], "La31": [6.75, 9.07, 8.28], "La32": [4.09, 1.76, 2.14], "O53": [0.49, 0.44, 3.72], "O54": [2.61, 3.74, 6.74], "O57": [3.02, 6.64, 5.12], "O64": [5.06, 2.71, 0.26], "O66": [5.9, 10.35, 10.01], "O72": [0.29, 4.11, 4.7], "O77": [7.93, 4.56, 4.25], "O79": [0.47, 7.87, 5.87], "O89": [2.03, 1.22, 0.98], "O90": [5.77, -0.36, 0.15], "O92": [4.39, 5.44, 1.46], "O93": [7.74, 8.22, 4.64], "O98": [10.16, 2.17, 3.31], "O102": [2.47, 2.93, 3.26]}}]}